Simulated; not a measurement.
{"formula": "La3Pd6Zn2", "space_group": "Im-3m", "property": "relaxed structure and formation energy", "method": {"name": "r²SCAN", "program": "dft", "known_error": "On alloys and other crystals with few anions or none in our tests, it missed measured formation enthalpies by 0.05 eV per atom and volumes by 1.5% on average. Its competing phases and elements may have used any of our builds. Put on one zero, their energies agreed within 0.13 meV per atom in nine of ten, but about one magnetic run in fifty ended in another state."}, "notes": ["A learned potential took the relaxation's first steps, and DFT finished it. No distortion of lower symmetry was looked for, except any that an order of spins or orbitals brings, so the crystal may be unstable against one.", "The hull is built from a list of measured and predicted phases of these elements, in the same method. Most of those were relaxed by a learned potential and then loosely by DFT, which in a few left the potential's cell as it was.", "In our tests the cohesive energies of 22 transition metals missed by 0.4 eV per atom on average, and a compound carries its elements' errors in proportion.", "The states at the Fermi level are averaged over about 0.1 eV.", "The formation energy is relative to double hcp La, fcc Pd (ferromagnetic in r²SCAN, unlike the real metal; the moments lower that metal by about 10 meV per Pd atom) and hcp Zn.", "Our list of phases has no other structure of this formula, so none was compared."], "caution": "Some of these results are doubtful; see the notes after them.", "structure": {"cell": {"a": 9.66}, "sites": [["La", "12e", 0.3006, 0, 0], ["Pd", "24h", 0, 0.3309, 0.3309], ["Zn", "8c", 0.25, 0.25, 0.25]], "relaxed_in": "r²SCAN", "before_relaxation": {"source": "a calculated one from the Alexandria database", "space_group": "Im-3m", "cell": {"a": 9.723}, "sites": [["La", "12e", 0.3006, 0, 0], ["Pd", "24h", 0, 0.332, 0.332], ["Zn", "8c", 0.25, 0.25, 0.25]]}}, "values": {"formation_energy_eV_per_atom": -0.782, "energy_above_hull_meV_per_atom": 36, "cohesive_energy_eV_per_atom": 4.36, "band_gap_eV": 0.0, "states_at_fermi_level_per_eV_per_atom": 0.46, "unenhanced_sommerfeld_coefficient_mJ_per_K2_per_mol_of_atoms": 1.07, "density_g_per_cm3": 8.74, "volume_Å3_per_atom": 20.48, "magnetic_order": "ferromagnetic", "kind_of_order_is_decided_in_this_method": false, "net_moment_μB_per_formula_unit": 0.63, "dimensions_of_bonding": 3, "is_polar": false, "nearest_neighbours_Å": {"Pd–Zn": 2.66, "La–Pd": 3.01}, "neighbours": {"La": "8 Pd (4 at 3.01 and 4 at 3.21 Å), 4 Zn at 3.45 Å and 1 La at 3.85 Å", "Pd": "2 Zn at 2.66 Å, 6 Pd (4 at 2.79 and 2 at 3.27 Å) and 4 La (2 at 3.01 and 2 at 3.21 Å)", "Zn": "6 Pd at 2.66 Å and 6 La at 3.45 Å [icosahedron]"}, "lowest_mixture_of_other_formulas": [{"formula": "La6Pd13Zn4", "space_group": "Im-3m", "share_of_atoms": 0.836, "formation_energy_eV_per_atom": -0.825, "structure_is_from": "the Materials Project"}, {"formula": "La3Pd5Zn", "space_group": "Cmcm", "share_of_atoms": 0.082, "formation_energy_eV_per_atom": -0.826, "structure_is_by_analogy": true}, {"formula": "LaPdZn", "space_group": "Pnma", "share_of_atoms": 0.082, "formation_energy_eV_per_atom": -0.723, "structure_is_from": "the Materials Project"}], "energy_above_that_mixture_meV_per_atom": 36}, "notes_on_the_results": {"notes": ["Its moments are too faint for the states to be ranked, so the kind of order isn't decided.", "DFT often gives a metal weak moments that the real one lacks, so this one's may not be real."]}, "run_times": {"relaxation_and_ground_state": ["The learned potential PET-MAD, first guess at the structure, which DFT may not use (22 atoms): 11 s on 4 vCPUs (AMD EPYC).", "r²SCAN single point, 2 runs (22 atoms): 9 s (5×5×5 k-mesh, light settings) and 42 s (3×3×3 k-mesh, spin-polarised) on 4 vCPUs.", "r²SCAN single point, 10 runs (spin-polarised): from 12 s (22 atoms, 108 k-points, light settings) to 6.3 min (44 atoms, 64 k-points, light settings) on 16 vCPUs (Intel Xeon), summing to 14 min.", "r²SCAN relaxation (22 atoms, 5×5×5 k-mesh, spin-polarised, 6 steps): 87 s on 16 vCPUs (Intel Xeon).", "r²SCAN single point with band energies (22 atoms, 6×6×6 k-mesh, bands at 29 k-points, spin-polarised): 40 s on 16 vCPUs (Intel Xeon).", "Together these used 4.3 vCPU-hours."]}}